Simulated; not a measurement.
{"formula": "Y3Ru2", "space_group": "P6_3/m", "property": "plasma frequency and Fermi velocity", "method": {"name": "r²SCAN", "program": "The DFT code and BoltzTraP2 26.3.1", "known_error": "In our tests on 28 metals, its plasma frequencies missed the measured ones by 13% in the median and were mostly too high, most of all in the magnets Fe and FeSn, at 1.7 and 2.6 times the measured."}, "notes": ["BoltzTraP2 interpolated the bands from 735 irreducible k-points. The sums over the Fermi surface are at 300 K, without spin–orbit coupling. The plasma frequency is Drude's, unscreened. All electrons are taken to have one mean free path λ, which isn't calculated. Correlations that make electrons heavier are left out."], "structure": {"cell": {"a": 7.7, "c": 4.62}, "sites": [["Y", "6h", 0.3838, 0.0818, 0.25], ["Ru", "2b", 0, 0, 0], ["Ru", "2c", "1/3", "2/3", 0.25]], "relaxed_in": "r²SCAN", "starting_structure": "a calculated one from the Alexandria database"}, "values": {"plasma_frequency_eV": 2.46, "rms_fermi_velocity_1e5_m_per_s": 2.98, "resistivity_times_mean_free_path_1e-16_ohm_m2": 29.3, "lowest_plasma_frequency_eV": 1.38, "highest_plasma_frequency_eV": 3.78, "resistivity_times_mean_free_path_along_best_axis_1e-16_ohm_m2": 14.8, "resistivity_times_mean_free_path_along_worst_axis_1e-16_ohm_m2": 57.5}, "ground_state": {"method": "r²SCAN", "program": "dft", "energy_above_hull_meV_per_atom": 79, "magnetic_order": "none"}, "notes_on_the_results": {"notes": ["The plasma frequency is 1.38 eV in the ab plane and 3.78 along c, with a root mean square of 2.46. On their own k-mesh, these sums have 0.62 states per eV and atom at the Fermi level.", "The resistivity times λ is 57.5 × 10⁻¹⁶ Ω m² in the ab plane and 14.8 along c, with a harmonic mean of 29.3.", "The remaining notes are on the crystal's structure and ground state.", "The crystal lies 79 meV per atom above another structure of this formula, one built by analogy with a form of Ru₂Al₃, in space group I4/mmm."]}, "run_times": {"this_property": ["r²SCAN single point with band energies (10 atoms, 225 k-points, bands at 48 k-points): 25 s on 4 vCPUs (Intel Xeon).", "r²SCAN single point with band energies, 6 runs (10 atoms, 225 k-points): from 9 s (bands at 112 k-points) to 24 s (bands at 735 k-points) on 16 vCPUs, summing to 90 s.", "BoltzTraP2, band interpolation and Boltzmann transport, 4 runs (10 atoms, 5 bands): from 2 s (48 irreducible k-points) to 5 s (735 irreducible k-points) on 4 vCPUs (AMD EPYC), summing to 12 s.", "Together these used 26 vCPU-minutes."]}}